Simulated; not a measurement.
{"formula": "BaNi2Si2", "space_group": "I4/mmm", "property": "Bader charges", "method": {"name": "r²SCAN, with Bader's analysis of the density", "program": "our DFT code", "known_error": "In our tests on over 100 crystals, our DFT code's and VASP's mean charges of an element differed by 0.01 e in the median, and by about 0.3 e at most, in perchlorates, where our DFT code's match a calculation with all the electrons."}, "notes": ["A Bader charge is not an oxidation state: in a salt it's usually smaller, and in an alloy it also counts how the atoms share the space.", "Our own script averages the atoms' charges, and gives any maximum of the density on a bond between two like atoms of a non-metal or metalloid to those atoms.", "Electrons between the atoms, as in an electride, count as an atom's unless the density has a maximum there."], "values": {"mean_charges_e": {"Ba": 1.28, "Ni": -0.59, "Si": -0.05}, "mean_basin_volumes_Å3": {"Ba": 26.2, "Ni": 15.6, "Si": 20.0}}, "structure": {"cell": {"a": 4.075, "c": 11.721}, "sites": [["Ba", "2a", 0, 0, 0], ["Ni", "4d", 0, 0.5, 0.25], ["Si", "4e", 0, 0, 0.3328]], "relaxed_in": "r²SCAN", "starting_structure": "a calculated one from the Alexandria database"}, "ground_state": {"method": "r²SCAN", "program": "our DFT code", "energy_above_hull_meV_per_atom": 77, "magnetic_order": "none"}, "notes_on_the_results": {"notes": ["The remaining notes are on the crystal's structure and ground state.", "The crystal lies 77 meV per atom above another structure of this formula, a measured one (COD 7221340) in space group Cmcm."]}, "run_times": {"this_property": ["Our DFT code, r²SCAN single point with Bader charges (5 atoms, 864 k-points): 17 s on 4 vCPUs (Intel Xeon)."]}}